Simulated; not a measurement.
{"formula": "TiW3", "space_group": "Fm-3m", "property": "lattice thermal conductivity", "of": {"temperature_K": 600}, "method": {"name": "the phonons' Boltzmann equation with three-phonon, four-phonon and isotope scattering but none by electrons, and wave-like tunnelling between branches, on forces from r²SCAN", "program": "The DFT code, phono3py 4.13 and FourPhonon 1.3, with our own scripts for the force constants", "known_error": "In our test on six metals, against the lattice's part in published calculations that have the electrons' scattering, three came within 15% and three were about 2 to 4 times too high, and four carbides and nitrides that we checked for their high values were 4 to 9 times too high."}, "notes": ["The conductivity is the ordered model's. Scattering by disorder is left out, so the disordered alloy's may be several times lower, above all where it mixes unlike masses.", "The conductivity is a mean over directions, for the perfect lattice as it is at 0 K, whether or not that survives to this temperature.", "The force constants were fitted to the forces in 72 randomly displaced supercells, without the long-range forces of Born charges, which need a gap.", "In r²SCAN the crystal has no gap, or one of under 0.1 eV. Heat that electrons carry, which is most of a good metal's, is left out, and so is their scattering of phonons. In our test, InAs, InSb and black phosphorus, whose calculated gaps are under 0.1 eV, came within 13% of their measured conductivities. Cu, TiC and θ-TaN came within 15% of the lattice's part in published calculations that have that scattering, but W was 4 times as high. Al was about 2 to 3.5 times as high as published even without it. TiN, HfN, TaC and NbC, which were checked for their high values, were 4 to 9 times as high as published lattice parts.", "The strongest bonds set the cubic forces' share, which says little of a loosely held atom.", "The carriers' medians are weighted by the heat that each mode carries, and that of the free path needn't be the product of the other two. These medians follow whichever modes still carry the heat, so more scattering can raise them.", "Branches are counted from the lowest at each wavevector.", "The phonons' mesh has 3,375 wavevectors, and a listed mode's share of the heat is that of all its equivalent wavevectors together. The modes nearest Γ also stand for the longer waves that the mesh misses, so their shares, and those of the lowest frequencies, depend on the mesh.", "The grains' walls are taken to scatter every phonon.", "The heat capacity and the diffusivity too are the vibrations' alone.", "The supercells' electrons are smeared by 0.2 eV, which weakens any anomaly that comes from the Fermi surface.", "Wavevectors q are in the reciprocal axes of the conventional cell.", "The values leave out spin–orbit coupling."], "caution": "Some of these results are doubtful; see the notes after them.", "structure": {"cell": {"a": 6.32}, "sites": [["Ti", "4a", 0, 0, 0], ["W", "4b", 0.5, 0.5, 0.5], ["W", "8c", 0.25, 0.25, 0.25]], "relaxed_in": "r²SCAN", "starting_structure": "an ordered model of a disordered alloy, made by putting other elements into a structure from the Materials Project or the Crystallography Open Database and relaxing it with the learned potential PET-OMat"}, "values": {"conductivity_W_per_m_K": 32, "isotopically_pure_conductivity_W_per_m_K": 32, "conductivity_in_100_nm_grains_W_per_m_K": 17, "lattice_thermal_diffusivity_mm2_per_s": 12, "isochoric_heat_capacity_MJ_per_m3_K": 2.58, "heat_carriers": {"median_free_path_nm": 92, "median_speed_km_per_s": 2.6, "median_lifetime_ps": 35, "percent_of_heat_capacity_that_carries_half_the_heat": 4.0}, "frequency_below_which_heat_is_carried_cm-1": {"50%": 83, "90%": 133}, "percent_of_heat_by_frequency_cm-1": {"0 to 20": 4, "20 to 40": 7, "40 to 60": 17, "60 to 80": 17, "80 to 100": 24, "100 to 120": 17, "120 to 140": 7, "140 to 160": 5, "over 160": 3}, "percent_of_heat_by_branch": {"1": 32, "2": 32, "3": 29, "4": 2, "5": 1, "6": 2, "7 to 12": 3}, "modes_that_carry_the_most_heat": [{"branch": 3, "at": "q = (1/5, 1/15, 1/15)", "equivalent_wavevectors": 24, "frequency_cm-1": 57, "speed_km_per_s": 4.8, "lifetime_ps": 76, "percent_of_heat": 3.3}, {"branch": 3, "at": "q = (2/15, 2/15, 0)", "equivalent_wavevectors": 12, "frequency_cm-1": 48, "speed_km_per_s": 4.7, "lifetime_ps": 97, "percent_of_heat": 2.3}, {"branch": 3, "at": "q = (2/15, 0, 0)", "equivalent_wavevectors": 6, "frequency_cm-1": 36, "speed_km_per_s": 5.0, "lifetime_ps": 120, "percent_of_heat": 1.8}, {"branch": 3, "at": "q = (1/15, 1/15, 1/15)", "equivalent_wavevectors": 8, "frequency_cm-1": 30, "speed_km_per_s": 4.8, "lifetime_ps": 86, "percent_of_heat": 1.8}, {"branch": 3, "at": "q = (1/5, 1/5, 1/15)", "equivalent_wavevectors": 24, "frequency_cm-1": 73, "speed_km_per_s": 4.4, "lifetime_ps": 50, "percent_of_heat": 1.7}, {"branch": 1, "at": "q = (1/15, 1/15, 1/15)", "equivalent_wavevectors": 8, "frequency_cm-1": 16, "speed_km_per_s": 2.6, "lifetime_ps": 280, "percent_of_heat": 1.6}, {"branch": 2, "at": "q = (1/15, 1/15, 1/15)", "equivalent_wavevectors": 8, "frequency_cm-1": 16, "speed_km_per_s": 2.6, "lifetime_ps": 280, "percent_of_heat": 1.6}, {"branch": 3, "at": "q = (4/15, 2/15, 0)", "equivalent_wavevectors": 24, "frequency_cm-1": 76, "speed_km_per_s": 4.6, "lifetime_ps": 44, "percent_of_heat": 1.6}], "heat_capacity_weighted_anharmonic_linewidth_percent_of_frequency": 0.35, "cubic_forces_at_classical_thermal_displacements_percent_of_harmonic": 12, "four_phonon_percent_of_heat_carrying_phonons_scattering": 8, "tunnelling_percent_of_conductivity": 0}, "ground_state": {"method": "r²SCAN", "program": "dft", "energy_above_hull_meV_per_atom": 35, "magnetic_order": "none"}, "notes_on_the_results": {"notes": ["Its phonons live so long that scattering by electrons, which is left out, may well dominate. So the conductivity may be several times too high, and fall too fast with temperature.", "The conductivity would be 10% higher without four-phonon scattering, and 1% lower in the relaxation-time approximation.", "Our own correction for the longest sound waves, which phono3py's mesh samples poorly, gives 5% of the conductivity.", "A separate calculation of its harmonic spectrum, by frozen waves, found no imaginary mode at its own wavevectors.", "The remaining notes are on the crystal's structure and ground state.", "Another structure of this formula, one built by analogy with a form of TiMo₃, in space group Immm, lies 12 meV per atom below the crystal."]}, "run_times": {"this_property": ["Drawing of randomly displaced supercells: 1 s on 4 vCPUs (Intel Xeon).", "r²SCAN single point, 66 runs: from 11 s (16 atoms, 96 k-points) to 54 s (32 atoms, 90 k-points) on 16 vCPUs, summing to 27 min.", "r²SCAN single point, 10 runs: from 27 s (16 atoms, 4×4×4 k-mesh) to 59 s (20 atoms, 48 k-points) on 4 vCPUs, summing to 5.6 min.", "phono3py and FourPhonon, phonon Boltzmann transport with three-phonon scattering and randomly sampled four-phonon processes, after a fit of force constants to given forces (4 atoms, 3,375 three-phonon q-points): 97 s on 16 vCPUs (AMD EPYC).", "Together these used 8.0 vCPU-hours."]}}